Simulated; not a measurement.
{"formula": "CuMo3O10·H2O", "space_group": "Pnma", "property": "Bader charges", "method": {"name": "r²SCAN+U (U = 3 eV on Cu and 2.7 eV on Mo), with Bader's analysis of the density", "program": "our DFT code", "known_error": "In our tests on over 100 crystals, our DFT code's and VASP's mean charges of an element differed by 0.01 e in the median, and by about 0.3 e at most, in perchlorates, where our DFT code's match a calculation with all the electrons."}, "notes": ["Sites are numbered by element in the order of the structure's list, and are given only where an element's atoms differ by 0.05 e or more.", "A Bader charge is not an oxidation state: in a salt it's usually smaller, and in an alloy it also counts how the atoms share the space.", "Our own script averages the atoms' charges, and gives any maximum of the density on a bond between two like atoms of a non-metal or metalloid to those atoms.", "The remaining notes are on the crystal's structure and ground state.", "In our tests on ten oxides and oxychlorides of divalent Cu, the gap in r²SCAN with a U missed measured ones by 0.4 eV on average, and was from 1.0 too narrow to 0.4 too wide.", "r²SCAN+U can choose the wrong magnetic order, or give one to a crystal that really has none."], "caution": "The crystal's structure or ground state is in some doubt; see the notes after the results.", "values": {"mean_charges_e": {"Cu": 1.38, "Mo": 2.85, "O": -1.02, "H": 0.64}, "charges_of_unlike_sites_e": {"O1": -1.18, "O2": -0.96, "O3": -1.16, "O4": -0.94, "O5": -1.17, "O6": -1.13, "O7": -0.84, "O8": -0.94}, "mean_basin_volumes_Å3": {"Cu": 10.1, "Mo": 9.0, "O": 14.6, "H": 2.1}}, "structure": {"cell": {"a": 9.092, "b": 7.681, "c": 11.997}, "sites": [["Cu", "4c", 0.0465, 0.25, 0.0772], ["Mo", "4c", 0.1416, 0.25, 0.3746], ["Mo", "8d", 0.1411, 0.0032, 0.6016], ["O", "4c", 0.0216, 0.25, 0.9149], ["O", "4c", 0.1019, 0.25, 0.2326], ["O", "4c", 0.1292, 0.25, 0.5604], ["O", "4c", 0.3315, 0.25, 0.3895], ["O", "4c", 0.4026, 0.25, 0.0981], ["O", "8d", 0.09, 0.018, 0.4153], ["O", "8d", 0.1415, 0.0398, 0.741], ["O", "8d", 0.1772, 0.0386, 0.0649], ["H", "8d", 0.0635, 0.1502, 0.8761]], "relaxed_in": "r²SCAN+U (U = 3 eV on Cu and 2.7 eV on Mo)", "starting_structure": "a calculated one from the Materials Cloud three-dimensional crystals database, as copied in the data set Massive Atomic Diversity"}, "ground_state": {"method": "r²SCAN+U", "program": "our DFT code", "energy_above_hull_meV_per_atom": 36, "magnetic_order": "antiferromagnetic", "kind_of_order_is_decided_in_this_method": false}, "notes_on_the_results": {"notes": ["The basins leave out 3% of the cell, where the density is under 0.001 electrons per bohr³.", "The remaining notes are on the crystal's structure and ground state.", "The magnetic order is undecided, since the lowest states are too close to rank with confidence."]}, "run_times": {"this_property": ["Our DFT code, r²SCAN+U single point with Bader charges (68 atoms, 48 k-points, spin-polarised): 2.2 min on 16 vCPUs (AMD EPYC)."]}}